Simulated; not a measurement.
{"formula": "InAlCrF6", "space_group": "C2", "property": "piezoelectric response", "method": {"name": "r²SCAN+U (U = 1 eV on Cr), from the Berry phases and stresses of strained cells, the Born charges and the vibrations at Γ, at 0 K, with those charges from Berry phases, and with the electronic permittivity in HSE06, in its magnetic order", "program": "dft", "known_error": "In our tests of r²SCAN on three crystals like wurtzite, d₃₃ was 2 to 20% from the measured one, and a soft crystal's coefficients, or those whose electrons' and atoms' parts largely cancel, can be much further off; none of those tests was on a magnet."}, "notes": ["Perturbation theory here doesn't take r²SCAN with spin, so the electronic permittivity, on which k² and g rest in part, is HSE06's. In our tests HSE06's electronic permittivity was 5% below the measured one in MnO, and 7 to 25% below PBEsol+U's in four oxides.", "The coefficients are the independent ones of one domain, in Voigt's notation, with x along a and y in the plane of a and b. e is for a held strain, and d for a free crystal. Both change sign in the inverted crystal.", "The remaining notes are on the crystal's structure and ground state.", "In our tests on five chlorides and bromides, the gap in r²SCAN with a U was up to 1.5 eV too narrow. We have tested no fluoride, whose gap may be several eV too narrow.", "r²SCAN+U can choose the wrong magnetic order, or give one to a crystal that really has none."], "caution": "Some of these results are doubtful; see the notes after them.", "structure": {"cell": {"a": 5.537, "b": 8.86, "c": 5.88, "beta": 91.19}, "sites": [["In", "2a", 0, 0, 0], ["Al", "2b", 0, 0.3226, 0.5], ["Cr", "2b", 0, 0.6607, 0.5], ["F", "4c", 0.1165, 0.4801, 0.6758], ["F", "4c", 0.1304, 0.189, 0.6928], ["F", "4c", 0.2144, 0.816, 0.6516]], "relaxed_in": "r²SCAN+U (U = 1 eV on Cr)", "starting_structure": "a calculated one from the Alexandria database"}, "values": {"largest_longitudinal_e_C_per_m2": 0.3, "largest_longitudinal_d_pC_per_N": 8.7, "largest_shear_d_pC_per_N": 18.7, "size_of_hydrostatic_d_pC_per_N": 7.4, "largest_longitudinal_g_mV_m_per_N": 112, "largest_thickness_coupling_k2_percent": 2.0, "largest_shear_thickness_coupling_k2_percent": null, "largest_clamped_film_e31f_C_per_m2": 0.31, "largest_harvesting_figure_GPa": 1.4, "e_C_per_m2": {"e14": -0.01, "e16": 0.14, "e21": 0.34, "e22": 0.1, "e23": 0.24, "e25": 0.02, "e34": 0.07, "e36": 0.15}, "d_pC_per_N": {"d14": 2.3, "d16": 11.0, "d21": 5.2, "d22": -3.0, "d23": 5.2, "d25": 0.0, "d34": 10.6, "d36": 13.6}, "elastic_constants_GPa": {"C11": 68.8, "C12": 42.2, "C13": 21.6, "C22": 74.3, "C23": 21.0, "C33": 36.6, "C44": 10.9, "C55": 9.8, "C66": 13.7, "C15": 2.6, "C25": -4.4, "C35": -1.6, "C46": -3.2}}, "ground_state": {"method": "r²SCAN+U", "program": "dft", "energy_above_hull_meV_per_atom": 105, "magnetic_order": "ferromagnetic", "kind_of_order_is_decided_in_this_method": false}, "notes_on_the_results": {"notes": ["The longitudinal e is largest in size along (x, y, z) = (0.70, 0.62, 0.35), at +0.30 C/m². Of that, −0.04 comes from the electrons with the atoms held, and +0.34 from the atoms' shifts.", "A plate's most nearly longitudinal thickness vibration has a coupling k² of up to 2.0%, with the plate's normal along (x, y, z) = (0.66, 0.61, 0.43). Along it, the static permittivity with the cell held is 8.0, and the stiffness against stretching is 57 GPa. A shear thickness vibration's k² is too unsure to count as a result, since a small error in the forces would change it by more than a quarter.", "In a film that its substrate holds in the plane, the transverse coefficient e₃₁,f, which is the charge on its faces for a stretch in the plane, is up to 0.31 C/m² in size, with the film's normal along (x, y, z) = (0.55, 0.35, 0.76). With that normal, e₃₁,f is −0.31 C/m² for a stretch along (x, y, z) = (−0.54, 0.84, 0.01), against 0.00 for one across that. Of the −0.31, −0.01 comes from the electrons with the atoms held, and −0.30 from the atoms' shifts, to which the vibration at 57 cm⁻¹ (62% In and 24% F, by kinetic energy) gives −0.25. The harvesting figure e₃₁,f²/ε is up to 1.4 GPa, with the normal along b, where e₃₁,f is 0.29 C/m² in size and the film's relative permittivity is 7.0.", "In size, the largest longitudinal d is 8.7 pC/N, along (x, y, z) = (0.60, 0.54, 0.59). The largest voltage coefficient g of a plate with electrodes on its faces, which is d over the free crystal's permittivity, both along its normal, is 112 mV m/N, along (x, y, z) = (0.71, 0.56, 0.42). The largest shear coefficient of any cut is 18.7 pC/N in size, with the field along (x, y, z) = (0.72, 0.00, 0.70), and the shear in a plane that contains the field. The hydrostatic coefficient, which is the polarisation that an equal pressure on all sides gives, is 7.4 pC/N in size. For a field along the polar axis, in whichever sense gives the larger result, the least of the three principal strain coefficients is −3.0 pC/N.", "Those oversensitive figures came out as follows: the shear k² 4.4%.", "For comparison, the crystal was relaxed again and calculated wholly in PBEsol, with a U of 2.8 eV on Cr. Its volume there is 0.5% smaller. Its gap on the k-mesh is then 2.46 eV. That gives a largest longitudinal e of 0.25 C/m² and d of 6.8 pC/N. That relaxation, and any run in PBEsol with phonons or Berry phases, count in this record's times, but not in its values.", "The remaining notes are on the crystal's structure and ground state.", "The magnetic order is undecided, since the lowest states are too close to rank with confidence.", "The gap depends on the order: in r²SCAN+U and on the same k-points, another state, with opposed spins and no net moment, has a gap that is 0.07 eV wider."]}, "run_times": {"this_property": ["r²SCAN+U finite-difference Γ-point phonons with their ground state (9 atoms, 5×5×5 k-mesh, spin-polarised): 2.4 min on 16 vCPUs (AMD EPYC).", "r²SCAN+U single point with Berry-phase polarisation, 12 runs (9 atoms, spin-polarised): from 22 s (180 k-points) to 33 s (5×5×5 k-mesh) on 4 vCPUs, summing to 5.5 min.", "r²SCAN+U single point with Berry-phase polarisation, 28 runs (9 atoms, spin-polarised): from 9 s to 27 s (both of those: 180 k-points) on 16 vCPUs, summing to 6.9 min.", "HSE06 single point (9 atoms, 32 k-points, spin-polarised): 68 s on 16 vCPUs (AMD EPYC).", "HSE06 DFPT permittivity and Born charges with their ground state (9 atoms, 32 k-points, further k-points of its own for the field's response, spin-polarised): 2.0 min on 16 vCPUs (AMD EPYC).", "PBEsol+U single point, 4 runs (9 atoms, spin-polarised): from 8 s (45 k-points, light settings) to 11 s (60 k-points) on 4 vCPUs (AMD EPYC), summing to 38 s.", "PBEsol+U search for the lowest filling of the orbitals, 2 runs (9 atoms, 3×3×3 k-mesh, spin-polarised, light settings): 5 to 6 s each on 4 vCPUs (AMD EPYC).", "PBEsol+U relaxation (9 atoms, 60 k-points, spin-polarised, 7 steps): 25 s on 4 vCPUs (AMD EPYC).", "PBEsol+U relaxation (9 atoms, 288 k-points, spin-polarised, 2 steps): 13 s on 16 vCPUs (AMD EPYC).", "PBEsol+U single point with band energies (9 atoms, 288 k-points, bands at 117 k-points, spin-polarised): 19 s on 16 vCPUs (AMD EPYC).", "PBEsol+U single point with band energies, 2 runs (9 atoms, 288 k-points, spin-polarised): 33 s (bands at 10 k-points) and 34 s (bands at 34 k-points) on 4 vCPUs (AMD EPYC).", "PBEsol+U DFPT Γ-point phonons, permittivity and Born charges with their ground state (9 atoms, 5×5×5 k-mesh, further k-points of its own for the field's response, spin-polarised): 43 s on 16 vCPUs (AMD EPYC).", "PBEsol+U single point with Berry-phase polarisation, 9 runs (9 atoms, 5×5×5 k-mesh, spin-polarised): 12 to 27 s each on 4 vCPUs, summing to 2.7 min.", "Together these used 4.4 vCPU-hours."]}}